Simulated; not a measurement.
{"formula": "KAu(NO3)4", "space_group": "P2_1/c", "property": "electric field gradients and quadrupole couplings", "method": {"name": "r²SCAN", "program": "dft", "known_error": "These runs use's own PAW data, which differ from the ground state's."}, "notes": ["The gradients are for atoms at rest. Vzz is the tensor's principal value of largest size. A coupling is the size of eQVzz/h, for the isotope's tabulated quadrupole moment Q (Stone, IAEA, INDC(NDS)-0833, 2021). A site's number counts its element's sites in the structure's order.", "Spin–orbit coupling is left out, which can move the gradients at and beside Au. In our tests it moved some heavy elements' by next to nothing, and Bi's in Bi₂Se₃ by over half.", "The remaining notes are on the crystal's structure and ground state.", "In our tests on compounds of Rh, Ir, Pd, Pt or Au with oxygen or a halogen, the gap in r²SCAN was typically 30 to 50% narrower than HSE06's, which may itself be too wide."], "caution": "Some of these results are doubtful; see the notes after them.", "structure": {"cell": {"a": 8.496, "b": 7.068, "c": 10.087, "beta": 120.51}, "sites": [["K", "2a", 0, 0, 0], ["Au", "2d", 0.5, 0, 0.5], ["N", "4e", 0.198, 0.246, 0.336], ["N", "4e", 0.3329, 0.6078, 0.1723], ["O", "4e", 0.0669, 0.1898, 0.7213], ["O", "4e", 0.2331, 0.706, 0.1975], ["O", "4e", 0.2546, 0.2051, 0.9685], ["O", "4e", 0.2851, 0.1064, 0.309], ["O", "4e", 0.3282, 0.6508, 0.0401], ["O", "4e", 0.4304, 0.0199, 0.7519]], "relaxed_in": "r²SCAN", "starting_structure": "a calculated one from the Materials Project"}, "values": {"sites": {"K": {"Vzz_1e21_V_per_m2": 1.13, "asymmetry": 0.79, "isotope": "39K", "quadrupole_coupling_size_MHz": 1.64, "highest_NQR_line_MHz": 0.902}, "Au": {"Vzz_1e21_V_per_m2": 5.66, "asymmetry": 0.22, "Vzz_axis": "at 57° to its shortest bond (to O)", "isotope": "197Au", "quadrupole_coupling_size_MHz": 74.9, "highest_NQR_line_MHz": 37.8}, "N1": {"Vzz_1e21_V_per_m2": 1.56, "asymmetry": 0.39, "isotope": "14N", "quadrupole_coupling_size_MHz": 0.77, "highest_NQR_line_MHz": 0.653}, "N2": {"Vzz_1e21_V_per_m2": 1.63, "asymmetry": 0.33, "isotope": "14N", "quadrupole_coupling_size_MHz": 0.805, "highest_NQR_line_MHz": 0.67}, "O1": {"Vzz_1e21_V_per_m2": -19.4, "asymmetry": 0.98, "isotope": "17O", "quadrupole_coupling_size_MHz": 12.0, "highest_NQR_line_MHz": 3.19}, "O2": {"Vzz_1e21_V_per_m2": 19.5, "asymmetry": 0.97, "isotope": "17O", "quadrupole_coupling_size_MHz": 12.1, "highest_NQR_line_MHz": 3.21}, "O3": {"Vzz_1e21_V_per_m2": -19.8, "asymmetry": 0.96, "isotope": "17O", "quadrupole_coupling_size_MHz": 12.3, "highest_NQR_line_MHz": 3.26}, "O4": {"Vzz_1e21_V_per_m2": 20.9, "asymmetry": 0.44, "isotope": "17O", "quadrupole_coupling_size_MHz": 13.0, "highest_NQR_line_MHz": 3.75}, "O5": {"Vzz_1e21_V_per_m2": 20.9, "asymmetry": 0.48, "isotope": "17O", "quadrupole_coupling_size_MHz": 12.9, "highest_NQR_line_MHz": 3.72}, "O6": {"Vzz_1e21_V_per_m2": -20.3, "asymmetry": 0.88, "isotope": "17O", "quadrupole_coupling_size_MHz": 12.6, "highest_NQR_line_MHz": 3.39}}}, "ground_state": {"method": "r²SCAN", "program": "dft", "energy_above_hull_meV_per_atom": 0, "magnetic_order": "none"}, "notes_on_the_results": {"notes": ["By Löwdin's projections in the DFT code, Au's d orbitals hold 9.00 electrons, and dxy + dx²−y² − (dxz + dyz)/2 − dz² is −0.45, with z along the axis of Vzz. These counts move charge from anions to cations, so they compare only between sites with like neighbours, and to about 0.03 electron. A positive imbalance makes Vzz more positive, but uneven p orbitals, which aren't counted, often outweigh it.", "The gradient at Au is less sure than the known error says. Those of linear gold(I) were 11 to 38% too small, and those of square-planar gold(III) up to 1.9 mm/s off, most of all where the measured one is near zero.", "Where the asymmetry is near 1, Vzz's sign and axis say little."]}, "run_times": {"this_property": ["r²SCAN single point with electric field gradients (36 atoms, 72 k-points): 93 s on 4 vCPUs (Intel Xeon).", "r²SCAN single point (36 atoms, 72 k-points): 24 s on 16 vCPUs (AMD EPYC).", "Together these used 13 vCPU-minutes."]}}